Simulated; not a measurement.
{"formula": "BaBi2O4", "space_group": "C2/m", "property": "vacancy", "of": {"defect": "O vacancy", "site": ["O", "4i", 0.2022, 0, 0.8403], "charge": 0}, "method": {"name": "r²SCAN+rVV10 supercell, relaxed in a fixed cell", "program": "dft", "known_error": "In 25 pure metals the vacancy's energy was 0.3 eV from the measured one on average and up to 1.1 eV off, and O's in twelve oxides 0.8 eV and up to 1.9; no alloy or metallic compound was checked, and of magnetic compounds only two oxides, whose O vacancies were 0.3 and 0.9 eV too high."}, "notes": ["It is in a supercell of 84 atoms that repeats every 12.2 Å.", "In the compound the chemical potential of O is at most its element's, and wherever it is lower, the vacancy costs less by as much.", "Only the neutral defect was calculated, though in a crystal with a gap a charged one may cost less.", "An element's sites are numbered in the order in which the structure lists them.", "The values leave out spin–orbit coupling.", "The remaining notes are on the crystal's structure and ground state.", "Without spin–orbit coupling, a wide gap in r²SCAN+rVV10 of an oxide of Bi is typically within about 10% of the measured edge of absorption.", "With spin–orbit coupling a gap in r²SCAN+rVV10 is usually too narrow, so it needn't be nearer the real one than the gap without."], "caution": "The crystal's structure or ground state is in some doubt; see the notes after the results.", "structure": {"cell": {"a": 19.614, "b": 4.425, "c": 6.076, "beta": 91.65}, "sites": [["Ba", "4i", 0.232, 0, 0.2672], ["Bi", "4i", 0.0993, 0, 0.8142], ["Bi", "4i", 0.4296, 0, 0.736], ["O", "4i", 0.0843, 0, 0.165], ["O", "4i", 0.2022, 0, 0.8403], ["O", "4i", 0.3367, 0, 0.5785], ["O", "4i", 0.4033, 0, 0.0739]], "relaxed_in": "r²SCAN+rVV10", "starting_structure": "a calculated one, made by putting other elements into a structure from the Materials Project or the Crystallography Open Database and relaxing it with the learned potential PET-OMat"}, "values": {"formation_energy_with_its_atom_put_in_its_element_eV": 3.64, "the_same_with_no_atom_moved_eV": 4.04, "element_as": "O₂ molecules", "change_of_net_moment_muB": 0.0}, "ground_state": {"method": "r²SCAN+rVV10", "program": "dft", "energy_above_hull_meV_per_atom": 0, "magnetic_order": "none"}, "notes_on_the_results": {"notes": ["Of the sites that DFT relaxed, the cheapest is O2.", "Relaxing moves the nearest atom, Bi, by 0.27 Å inwards.", "The crystal's gap in r²SCAN+rVV10 is 3.05 eV, and the vacancy leaves 2.0 electrons in it, about 1.6 eV above the valence band.", "One Ba lies 8.5 Å away, about as far as the supercell reaches, yet its bond to one O, which is 5.6 Å from the defect, goes from 2.95 to 2.83 Å. So the distortion may be that of the defect and its copies together, and a lone one's may differ. A learned potential (PET-OMat) gave DFT its first guesses, and found no other low minimum by pushing the atoms around this vacancy. From the undistorted crystal, DFT reached the same energy. Also relaxed: O3, 0.01 eV higher (its largest move is O's 0.38 Å and its highest filled level lies about 1.7 eV above the valence band); O4, 0.09 eV higher (its largest move is Bi's 0.14 Å and its highest filled level lies about 1.6 eV above the valence band); O1 from its first guess, 0.20 eV higher (its largest move is Bi's 0.19 Å and its highest filled level lies about 1.3 eV above the valence band); O1 from a pushed guess, 0.66 eV higher.", "The remaining notes are on the crystal's structure and ground state.", "The crystal's relaxation moved far from the starting structure."]}, "run_times": {"this_property": ["The learned potential PET-OMat, relaxations of a supercell with a vacancy (83 atoms, 4 defect positions): 2.0 min on 16 vCPUs (AMD EPYC).", "r²SCAN+rVV10 relaxation in a fixed cell, 9 runs (6 k-points): from 47 s (84 atoms, 6 steps) to 2.0 min (83 atoms, 14 steps) on 16 vCPUs (AMD EPYC), summing to 10 min.", "r²SCAN+rVV10 single point, 23 runs (83 atoms): from 24 s (6 k-points) to 68 s (6 k-points, spin-polarised) on 16 vCPUs (AMD EPYC), summing to 19 min.", "r²SCAN+rVV10 single point, 2 runs (14 atoms): 9 s (72 k-points) and 15 s (36 k-points) on 4 vCPUs (AMD EPYC).", "Together these used 8.4 vCPU-hours.", "Its runs, timed or not, include those on the perfect crystal, but not any shared ones behind its element's energy."]}}